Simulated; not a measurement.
{"fragment": "CHCHCHCHCHCHO", "formula": "C6H6O", "face": "Rh(100)", "about": "Part of a network of reactions for the thermal atomic layer deposition of Rh on itself. The slab was cut from the crystal at rev-vdW-DF2's lattice (a = 3.811 Å), and is 7.6 Å thick, with its lowest 60% of atoms held. In rev-vdW-DF2 its surface energy is 14% above that of the lowest face that was tried, (111). In rev-vdW-DF2's tests of this slab with Cl, CO and an adatom, a finer k-mesh than the energies' moved an energy of adsorption by up to 0.01 eV (0.6%), a wider cell (where the site was the same) by 0.007 eV (0.4%), and more held layers by 0.02 eV (1.1%), where the percentages are of those energies' mean size.", "method": "Plane-wave PAW DFT. rev-vdW-DF2 made the structures and vibrations, from starts that learned potentials proposed, and r²SCAN+rVV10, optB88-vdW and RPBE are single points on those structures. optB88-vdW is close kin to rev-vdW-DF2, so their agreement shows little, and RPBE has no dispersion, so it binds large fragments too weakly. A star marks what is adsorbed. Each fragment is alone in its cell on a clean face, where a film that grows is crowded and rough. Energies are electronic, with no zero-point energy unless they say so. The slab is Rh80, with its lowest 48 atoms held, in a cell of 1.16 nm² by 22.5 Å, with a dipole correction. Its k-mesh is 2×2 shifted for structures and 3×3 for energies, which are extrapolated from a Gaussian smearing of 0.2 eV. Each energy had a search for lower electronic states. rev-vdW-DF2's also tested for a magnet, and the other methods have spin only where it found one. Free molecules and solids were relaxed in rev-vdW-DF2 too, in cells and meshes of their own, and each method has one cutoff for them and the slab. Atoms count as bonded within 1.22 times the sum of their covalent radii plus 0.1 Å, and hollows of different stacking aren't told apart. Wavenumbers are with the slab held still, so by the reduced mass the stretch of a bond to one of its atoms is too low, by up to about half where that atom is much the lighter.", "search": "The learned potential PET-MAD relaxed 112 starts, which were made by docking it at random sites. It then tried 96 changes to the lowest. Another learned potential relaxed 144 more starts. DFT relaxed 5 of the proposed structures.", "known_errors": ["Against 9 binding energies of H, O and small molecules on Ru, Rh and Ir, derived from measurements, the mean absolute error was 0.33 eV (29% of the mean size) in rev-vdW-DF2, 0.49 (43%) in r²SCAN+rVV10, 0.33 (29%) in optB88-vdW and 0.29 (25%) in RPBE. In rev-vdW-DF2, all of them were too strong. RPBE's error is mostly that of NH₃ and two alkanes, which it binds too weakly or not at all. In rev-vdW-DF2, 7 differences between them of over 0.2 eV (0.61 on average) were 25% off, and 100% had the right sign. So rev-vdW-DF2 missed our pass mark (0.2 eV and 25%, with differences under 50% off and 85% right in sign). Trends between faces are barely tested. No measured case had a halogen, a precursor or a large ligand, or was on Mo or a compound.", "A random 75 early fragments were searched again, about three times as hard and from another seed. In rev-vdW-DF2 that found a state over 0.1 eV lower (3% of a mean formation energy) in 6 of them, by at most 0.8 eV. The larger ones among them had had about 50 to 65 starts on PET-MAD, where later ones have 112."], "first_starts_that_became_something_else_on_PET-MAD": {"CCHCHCHCHCHO* + H*": 8, "CHCCHCHCHCHO* + H*": 3, "CHCHCHCCHCHO* + H*": 3, "CHCHCHCHCHCO* + H*": 2, "others": 9}, "formation_energy_eV": {"reaction": "6 CH4(g) + H2O(g) → CHCHCHCHCHCHO* + 10 H2(g)", "rev-vdW-DF2": 4.55, "r²SCAN+rVV10": 4.98, "optB88-vdW": 4.57, "RPBE": 7.26, "range": "2.71 eV, 51% of their mean size (0.43 eV without RPBE)", "signs": "agree"}, "in_rev-vdW-DF2": {"bonded": "C to 2 Rh; C to 1 Rh (×5); O to 1 Rh", "bonds_to_the_slab_Å": {"C1–Rh(s)": [2.02, 2.1], "C3–Rh(s)": [2.29], "C5–Rh(s)": [2.15], "C7–Rh(s)": [2.11], "C9–Rh(s)": [2.35], "C11–Rh(s)": [2.2], "O13–Rh(s)": [2.01]}, "own_bonds_Å": {"C1–C3": 1.43, "C3–C5": 1.46, "C5–C7": 1.47, "C7–C9": 1.45, "C9–C11": 1.44, "C11–O13": 1.33}, "bader_charge_e": -0.65, "bader_charges_e": {"C1": -0.24, "C3": -0.08, "C5": -0.08, "C7": -0.07, "C9": -0.09, "C11": 0.58, "O13": -1.01}, "work_function_eV": {"clean": 5.37, "with_it": 4.75}, "d_band_centre_of_the_bonded_atoms_when_clean_eV": -1.69, "largest_move_of_a_slab_atom_Å": 0.13, "wavenumbers_cm-1": "80 136 159 212 297 314 342 347 386 441 466 509 542 614 720 744 753 773 814 859 898 910 941 1017 1088 1145 1195 1221 1253 1338 1350 1376 1387 2921 2959 2986 2994 3009 3057", "poses_and_their_eV_above_it_on_the_structures_mesh": [["C to 2 Rh; C to 1 Rh (×5); O to 1 Rh", 0.0], ["C to 2 Rh; C to 1 Rh (×5); O to 2 Rh", 0.02], ["C to 2 Rh; C to 1 Rh (×5); O to 1 Rh", 0.12], ["C to 2 Rh (×5); H to 1 Rh (×2); C to 1 Rh; O to 2 Rh", 0.15], ["C to 2 Rh (×2); C to 1 Rh (×4); O to 2 Rh", 0.26]], "structure_Å": "C1 0.00 0.00 1.64; H2 0.93 0.02 2.22; C3 -1.04 -0.86 2.10; H4 -0.76 -1.67 2.79; C5 -2.48 -0.60 2.02; H6 -3.12 -1.33 2.54; C7 -2.92 0.80 2.04; H8 -2.20 1.51 2.48; C9 -4.30 1.22 2.13; H10 -4.46 2.24 2.52; C11 -5.48 0.40 2.11; H12 -6.40 0.84 2.55; O13 -5.45 -0.92 2.03; Rh(s) -0.06 -1.44 0.11; Rh(s) -0.07 1.31 0.10; Rh(s) -2.75 -1.37 0.03; Rh(s) -2.77 1.33 0.01; Rh(s) -5.49 1.33 0.11; Rh(s) -5.48 -1.41 0.08"}, "run_times": ["a search for a fragment's poses with the learned potential PET-MAD (93 atoms): 685 s on 16 vCPUs (AMD EPYC).", "relaxations with a learned potential, and not DFT (93 atoms): 30 s on one shared H100.", "rev-vdW-DF2 relaxation of a slab, 6 runs (80 to 93 atoms): 67 to 332 s each on 16 vCPUs (AMD EPYC, Intel Xeon).", "rev-vdW-DF2 single point on a slab, with a search for lower electronic states, 4 runs (80 to 93 atoms): 26 to 1,271 s each on 16 vCPUs (AMD EPYC, Intel Xeon).", "r²SCAN+rVV10 single point on a slab, with a search for lower electronic states, 2 runs (80 to 93 atoms): 272 to 309 s each on 16 vCPUs (Intel Xeon).", "optB88-vdW single point on a slab, with a search for lower electronic states, 2 runs (80 to 93 atoms): 98 to 149 s each on 16 vCPUs (Intel Xeon).", "RPBE single point on a slab, with a search for lower electronic states, 2 runs (80 to 93 atoms): 41 to 51 s each on 16 vCPUs (AMD EPYC, Intel Xeon).", "rev-vdW-DF2 force constants of an adsorbate by finite differences in the DFT code, 3 runs (93 atoms): 597 to 826 s each on 16 vCPUs (AMD EPYC, Intel Xeon)."]}